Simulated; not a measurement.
{"formula": "CaGeSeO6", "space_group": "P-31c", "property": "Bader charges", "method": {"name": "r²SCAN, with Bader's analysis of the density", "program": "our DFT code", "known_error": "In our tests on over 100 crystals, our DFT code's and VASP's mean charges of an element differed by 0.01 e in the median, and by about 0.3 e at most, in perchlorates, where our DFT code's match a calculation with all the electrons."}, "notes": ["A Bader charge is not an oxidation state: in a salt it's usually smaller, and in an alloy it also counts how the atoms share the space.", "Our own script averages the atoms' charges, and gives any maximum of the density on a bond between two like atoms of a non-metal or metalloid to those atoms.", "The remaining notes are on the crystal's structure and ground state.", "The gap in r²SCAN is typically 20 to 30% too narrow, by our tests."], "values": {"mean_charges_e": {"Ca": 1.69, "Ge": 2.55, "Se": 2.93, "O": -1.19}, "mean_basin_volumes_Å3": {"Ca": 12.2, "Ge": 6.1, "Se": 6.2, "O": 13.3}}, "structure": {"cell": {"a": 4.873, "c": 10.151}, "sites": [["Ca", "2b", 0, 0, 0], ["Ge", "2c", "1/3", "2/3", 0.25], ["Se", "2d", "2/3", "1/3", 0.25], ["O", "12i", 0.0133, 0.3826, 0.6485]], "relaxed_in": "r²SCAN", "starting_structure": "a calculated one from the Alexandria database"}, "ground_state": {"method": "r²SCAN", "program": "our DFT code", "energy_above_hull_meV_per_atom": 83, "magnetic_order": "none"}, "run_times": {"this_property": ["Our DFT code, r²SCAN single point with Bader charges (18 atoms, 256 k-points): 24 s on 4 vCPUs (AMD EPYC)."]}}